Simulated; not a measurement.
{"title": "V dissolved in Nb₂N", "series": ["Guests in Nb₂N, between the sites", "Guests in Nb₂N, on the Nb site", "V in conducting nitrides, between the sites", "V in conducting nitrides, on a metal's site"], "method": "Plane-wave PAW DFT in our DFT code, in a neutral periodic cell of the ideal crystal, of fixed size, at 0 K, with no zero-point energy or spin–orbit coupling. The learned potential PET-OMat-S 1.0 proposed starting structures, and gives none of the values. r²SCAN relaxed them with quicker settings: a 2×2×2 k-mesh, a smearing of 0.2 eV, coarser grids, larger cores for a host's late metals, and plane waves that fade out around 390 eV. r²SCAN's energies are single points at those structures, on a 6×6×6 mesh (interpolated from a coarser one) with that cutoff at 510 eV and a search for lower electronic and magnetic states, and are extrapolated from a smearing of 0.1 eV to none. PBEsol, RPBE and optB86b-vdW gave single points on the coarse mesh, with spin only where r²SCAN has moments and with those structures stretched to each one's own lattice, and take r²SCAN's correction for the mesh.", "definitions": "A solution energy is that of putting one guest atom in the crystal, and is positive where that costs energy. The guest comes from body-centred cubic V. A removed host atom goes to a reservoir at either of two limits. Each is where the host meets that pure element (body-centred cubic Nb; N₂ gas) or, if that comes first, where the other element's vacancies cost nothing. Each method has its own limits, which are named as in r²SCAN. These are outer bounds, which ignore antisites, the host's other compounds and any that the guest would form. A relaxation volume is by how much the defect would swell the crystal at a fixed shape (which the bulk modulus also assumes), from the cell's pressure. The strain energy is roughly what that swelling would take off the solution energy, and hasn't been taken off. A route's highest saddle includes the making of any vacancy, and so is its activation energy in equilibrium, along its easiest direction. Routes and sites that aren't listed aren't compared, and may be lower.", "known_errors": "These solution energies haven't been checked against measurements. Interstitials' barriers in compounds haven't been checked against measurements. In compounds, activation energies were on average 51% off the measured ones, and 9 of 10 were too high. That misses our mark for the values. In tests, a final mesh 1.6 times as dense moved 9 solution energies by 0.03 eV on average (0.9% of their size, and 0.06 eV at most). Cells of twice the size moved 15 solution energies by 0.05 eV on average (1.4% of their size, and 0.19 eV at most). VASP in our DFT code's place moved 9 solution energies by 0.01 eV on average (0.3% of their size, and 0.03 eV at most).", "host": {"name": "Nb₂N", "structure": "ε-Fe₂N type, a hexagonal metal with half its octahedral holes filled", "space_group": "P-31m (162)", "r²SCAN lattice constants, Å": [5.304, 5.304, 4.977], "r²SCAN bulk modulus, GPa": 270, "supercell": "108 sites, at least 11.72 Å from their images", "formation energy, eV per atom": {"r²SCAN": -1.05, "PBEsol": -1.07, "RPBE": -0.81, "optB86b-vdW": -1.05}, "r²SCAN mean Bader charges, e": {"Nb": 0.89, "N": -1.78}, "r²SCAN chemical potentials, in eV from the pure elements'": {"Nb-rich": {"Nb": 0.0, "N": -3.15}, "N-rich": {"Nb": -1.58, "N": 0.0}}}, "sites": {"on the Nb site": {"solution energy, eV": {"against pure Nb": {"r²SCAN": 0.33, "PBEsol": 0.31, "RPBE": 0.28, "optB86b-vdW": 0.31}, "Nb-rich": {"r²SCAN": 0.33, "PBEsol": 0.31, "RPBE": 0.28, "optB86b-vdW": 0.31}, "N-rich": {"r²SCAN": -1.25, "PBEsol": -1.3, "RPBE": -0.94, "optB86b-vdW": -1.27}}, "agreement": "r²SCAN, PBEsol, RPBE and optB86b-vdW put its value against pure Nb from 0.28 to 0.33 eV, a spread of 15% of r²SCAN's value.", "in r²SCAN": {"guest's nearest atoms' distances, Å": {"N": [2.09, 2.09, 2.09]}, "guest's Bader charge, e": 0.89, "guest's Bader volume, Å³": 11.8, "guest's moment, μB": 0.38, "relaxation volume, Å³": -4.1, "those distances in the perfect crystal, Å": {"N": [2.16, 2.17, 2.17]}, "guest's distance from the site, Å": 0.03, "largest move of a host atom, Å": 0.08, "strain energy of the fixed cell, eV": 0.01, "atoms around the guest (x y z from it, Å)": "N 1.72 0.01 -1.18; N -0.87 -1.49 -1.18; N -0.85 1.47 1.21; Nb 0.88 -1.52 -2.46; Nb -1.75 -0.02 2.46; Nb 0.89 1.50 2.46; Nb 0.88 1.52 -2.47; Nb -1.76 -0.01 -2.47; Nb 2.63 1.51 0.04; Nb -2.62 -1.52 0.04; Nb 0.00 3.04 0.02; Nb -2.63 1.52 0.02; Nb 2.63 -1.52 0.03; Nb 0.00 -3.04 0.03; Nb 0.88 -1.53 2.50"}}, "added, as an interstitial": {"solution energy, eV": {"r²SCAN": 5.65, "PBEsol": 5.74, "RPBE": 5.64, "optB86b-vdW": 5.56}, "agreement": "r²SCAN, PBEsol, RPBE and optB86b-vdW put it from 5.56 to 5.74 eV, a spread of 3% of r²SCAN's value.", "in r²SCAN": {"form": "The guest is on a site of N, 0.1 Å from its centre. An atom of N lies off the sites, 2.18 Å from the guest.", "guest's nearest atoms' distances, Å": {"N": [2.18], "Nb": [2.39, 2.39, 2.39, 2.41, 2.41, 2.42]}, "guest's Bader charge, e": -0.25, "guest's Bader volume, Å³": 13.2, "guest's moment, μB": 0.0, "relaxation volume, Å³": 16.8, "atoms around the guest (x y z from it, Å)": "N -0.01 0.01 2.18; Nb 1.16 -1.64 1.29; Nb -2.01 -0.16 1.27; Nb 0.84 1.84 1.28; Nb 1.92 -0.14 -1.45; Nb -1.11 -1.57 -1.46; Nb -0.83 1.75 -1.44; N 2.76 -1.59 -0.11; N -2.78 -1.57 -0.11; N 0.01 3.21 -0.11", "strain energy of the fixed cell, eV": 0.16}}}, "compared": {"Nb-rich": {"lowest of these sites": {"r²SCAN": "Nb site", "PBEsol": "Nb site", "RPBE": "Nb site", "optB86b-vdW": "Nb site"}, "each route's highest saddle over the guest on its lowest site, eV": {"as an interstitial": {"r²SCAN": 5.82, "PBEsol": 5.84, "RPBE": 5.76, "optB86b-vdW": 5.66}, "by Nb vacancies": {"r²SCAN": 5.76, "PBEsol": 6.09, "RPBE": 5.4, "optB86b-vdW": 5.9}}, "lowest of these routes": {"r²SCAN": "by Nb vacancies", "PBEsol": "as an interstitial", "RPBE": "by Nb vacancies", "optB86b-vdW": "as an interstitial"}}, "N-rich": {"lowest of these sites": {"r²SCAN": "Nb site", "PBEsol": "Nb site", "RPBE": "Nb site", "optB86b-vdW": "Nb site"}, "each route's highest saddle over the guest on its lowest site, eV": {"as an interstitial": {"r²SCAN": 7.39, "PBEsol": 7.45, "RPBE": 6.98, "optB86b-vdW": 7.24}, "by Nb vacancies": {"r²SCAN": 4.18, "PBEsol": 4.48, "RPBE": 4.18, "optB86b-vdW": 4.32}}, "lowest of these routes": {"r²SCAN": "by Nb vacancies", "PBEsol": "by Nb vacancies", "RPBE": "by Nb vacancies", "optB86b-vdW": "by Nb vacancies"}}}, "run_times": ["r²SCAN relaxation of the perfect supercell, in our DFT code (108 atoms): 61 s on 16 vCPUs (AMD EPYC).", "r²SCAN single points at the full cutoff, on the fine mesh with a search for lower electronic states, and on the coarse mesh, in our DFT code (108 atoms): 679 s on 16 vCPUs (AMD EPYC).", "single points in PBEsol, RPBE, optB86b-vdW, in our DFT code (108 atoms): 146 s on 8 vCPUs (AMD EPYC).", "relaxations of a reference crystal or molecule in each functional, in our DFT code, 8 runs (1 to 9 atoms): 7 to 87 s each on 8 vCPUs (AMD EPYC).", "a search for single sites' forms with the learned potential PET-OMat-S 1.0, which only proposes structures (108 atoms): 39 s on 4 vCPUs (AMD EPYC).", "r²SCAN relaxations of one site, in our DFT code (108 atoms): 546 s on 8 vCPUs (AMD EPYC 9755).", "r²SCAN single points at the full cutoff, on the fine mesh with a search for lower electronic states, and on the coarse mesh, in our DFT code, 10 runs (108 to 109 atoms): 33 to 44 s each on one H100.", "single points in PBEsol, RPBE, optB86b-vdW, in our DFT code, 2 runs (108 to 109 atoms): 24 to 58 s each on one H100.", "a search for forms and paths with the learned potential PET-OMat-S 1.0, which only proposes structures (109 atoms): 1,159 s on 8 vCPUs (AMD EPYC).", "a stretch of the search for the lowest path, which is many r²SCAN relaxations and elastic bands, in our DFT code (109 atoms): 1,041 s on one H100."]}